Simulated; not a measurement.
{"formula": "Fe5Ni6Zn", "space_group": "Immm", "property": "plasma frequency and Fermi velocity", "method": {"name": "r²SCAN", "program": "The DFT code and BoltzTraP2 26.3.1", "known_error": "In our tests on 28 metals, its plasma frequencies missed the measured ones by 13% in the median and were mostly too high, most of all in the magnets Fe and FeSn, at 1.7 and 2.6 times the measured."}, "notes": ["BoltzTraP2 interpolated the bands from 1754 irreducible k-points. The sums over the Fermi surface are at 300 K, without spin–orbit coupling. The plasma frequency is Drude's, unscreened. All electrons are taken to have one mean free path λ, which isn't calculated. Correlations that make electrons heavier are left out.", "These are the figures of the magnetic order that is given, and can change much with that order.", "The remaining notes are on the crystal's structure and ground state.", "r²SCAN puts the magnetic metals Cr, Fe and Co too low in energy beside many of their compounds, so one that has been made can seem unstable, most of all where that element is among its competing phases.", "r²SCAN can give a metal moments that are too large, or that the real one lacks, and can choose the wrong order."], "values": {"plasma_frequency_eV": 5.7, "rms_fermi_velocity_1e5_m_per_s": 4.77, "resistivity_times_mean_free_path_1e-16_ohm_m2": 10.9, "lowest_plasma_frequency_eV": 5.56, "highest_plasma_frequency_eV": 5.89, "resistivity_times_mean_free_path_along_best_axis_1e-16_ohm_m2": 9.3, "resistivity_times_mean_free_path_along_worst_axis_1e-16_ohm_m2": 12.5, "spin_polarisation_of_current_percent": 77}, "structure": {"cell": {"a": 3.603, "b": 6.927, "c": 10.852}, "sites": [["Fe", "2a", 0, 0, 0], ["Fe", "4i", 0, 0, 0.3266], ["Fe", "4j", 0.5, 0, 0.1604], ["Ni", "4h", 0, 0.243, 0.5], ["Ni", "8l", 0, 0.2525, 0.1682], ["Zn", "2d", 0.5, 0, 0.5]], "relaxed_in": "r²SCAN", "starting_structure": "a calculated one from the Alexandria database"}, "ground_state": {"method": "r²SCAN", "program": "dft", "energy_above_hull_meV_per_atom": 25, "magnetic_order": "ferromagnetic"}, "notes_on_the_results": {"notes": ["The plasma frequency is 5.89 eV along b, 5.66 along a and 5.56 along c, with a root mean square of 5.70.", "The resistivity times λ is 9.30 × 10⁻¹⁶ Ω m² along a, 11.3 along b and 12.5 along c, with a harmonic mean of 10.9.", "The mean plasma frequency is 5.37 eV for the majority spin and 1.92 eV for the minority spin, which add in squares. In these sums the two spins have 0.14 and 0.48 states per eV and atom, with root-mean-square velocities of 9.59 and 1.82 × 10⁵ m/s. With one relaxation time, the current's spin polarisation is 77%, in favour of the majority spin."]}, "run_times": {"this_property": ["r²SCAN single point with band energies, 13 runs (12 atoms, 675 k-points, spin-polarised): from 21 s (bands at 98 k-points) to 52 s (bands at 292 k-points) on 16 vCPUs (AMD EPYC), summing to 9.2 min.", "BoltzTraP2, band interpolation and Boltzmann transport, 4 runs (12 atoms): from 36 s (16 bands, 98 irreducible k-points) to 51 s (17 bands, 1,754 irreducible k-points) on 4 vCPUs (Intel Xeon), summing to 2.9 min.", "Together these used 2.6 vCPU-hours."]}}